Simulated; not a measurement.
{"formula": "Pb2GeF8", "space_group": "C2/m", "property": "refractive index and optical absorption", "method": {"name": "r²SCAN by independent particles, moved to HSE06's gap, without excitons, local fields, phonons or spin–orbit coupling", "program": "dft", "known_error": "In our tests on 54 crystals with direct gaps over 1.2 eV, it missed the refractive index measured below the gap by 3% on average, while Abbe numbers were about a quarter too high, and absorption near the edge was often only half the measured."}, "notes": ["If p, d or f levels of Pb form a band edge, spin–orbit coupling mixes them, which can shrink the spread between polarisations.", "The onsets share the error of HSE06's gap. In our tests on ten halides of Tl or Pb, HSE06 without spin–orbit coupling missed the measured gap by 0.3 eV on average, either way.", "In our tests on five halides of Tl or Pb, HSE06's gap with the coupling was 0.4 to 1.0 eV narrower than the measured one.", "Coordinates of k are in the reciprocal axes of the conventional cell.", "The remaining notes are on the crystal's structure and ground state.", "Without spin–orbit coupling, the gap in r²SCAN of a halide of Tl or Pb is typically about 10% too narrow.", "With spin–orbit coupling a gap in r²SCAN is usually too narrow, so it needn't be nearer the real one than the gap without."], "caution": "Some of these results are doubtful; see the notes after them.", "structure": {"cell": {"a": 10.202, "b": 7.461, "c": 4.755, "beta": 108.64}, "sites": [["Pb", "4i", 0.3409, 0, 0.6582], ["Ge", "2a", 0, 0, 0], ["F", "4i", 0.1116, 0, 0.7818], ["F", "4i", 0.4164, 0, 0.1902], ["F", "8j", 0.109, 0.1717, 0.2361]], "relaxed_in": "r²SCAN", "starting_structure": "a calculated one from the Alexandria database"}, "values": {"refractive_index_at_long_wavelengths": 1.64, "electronic_permittivity": 2.69, "refractive_index_at_589_nm": 1.66, "refractive_index_at_589_nm_by_polarisation": {"along b": 1.64, "at 3° from a": 1.67, "nearly perpendicular to the ab plane": 1.67}, "birefringence_at_long_wavelengths": 0.024, "birefringence_at_589_nm": 0.026, "abbe_number": 44, "onset_of_direct_absorption_at_1_per_μm_eV": 6.26, "onset_above_band_gap_eV": 0.23, "onset_of_direct_absorption_at_10_per_μm_eV": 6.4, "direct_absorption_at_589_nm_per_μm": 0, "efficiency_of_an_ideal_solar_cell_0.5_μm_thick_by_direct_absorption_percent": 0.0}, "ground_state": {"method": "r²SCAN", "program": "dft", "energy_above_hull_meV_per_atom": 8, "magnetic_order": "none"}, "notes_on_the_results": {"notes": ["Every transition is moved up by 0.92 eV, which makes the least direct gap 6.25 eV, as in HSE06. The band gap in HSE06 is 6.03 eV, and without phonons nothing is absorbed between the two.", "The transition across r²SCAN's least direct gap, at a point near k = (0, 0.58, 0), is allowed: its Kane energy 2|p|²/m is 1.36 eV, as a mean over polarisations.", "Some polarisation reaches 1 per μm at 6.25 eV, and at 6.36 eV all of them do, a spread of 0.11 eV. The first polarisation lies perpendicular to the bc plane and the last along b, 90° apart.", "Up to 13 eV, the mean ε₂, smoothed by 0.1 eV, has peaks of 3.7 at 7.4 eV, 3.3 at 9.6 eV and 1.9 at 11.3 eV.", "Spin–orbit coupling, which is left out, narrows the least direct gap by 0.41 eV, and may move the onsets by as much."]}, "run_times": {"this_property": ["HSE06 single point with band energies (11 atoms, 36 k-points, bands at 7 k-points): 11 s on 16 vCPUs (AMD EPYC).", "r²SCAN single point with independent-particle optics (11 atoms, 96 k-points, 85 bands, k·p interpolation between the k-points): 66 s on 4 vCPUs (Intel Xeon).", "r²SCAN single point with independent-particle optics (11 atoms, 96 k-points, 1 k-point for the optics, 23 empty bands): 37 s on 4 vCPUs (Intel Xeon).", "Together these used 9.8 vCPU-minutes."]}}